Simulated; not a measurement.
{"formula": "Mn6O11F", "space_group": "Cm", "property": "effective masses", "method": {"name": "r²SCAN+U without spin–orbit coupling or phonons, as the bare bands' conductivity masses, averaged over each edge's carriers at 300 K", "program": "The DFT code and BoltzTraP2 26.3.1", "known_error": "We have no test on magnets, whose masses depend strongly on the functional and the U."}, "notes": ["A carrier's mass is the harmonic mean over directions.", "The distance to the next band is the least at one k-point, among the states within 0.1 eV of the edge.", "A density-of-states mass is that of one band with both spins which would hold as many carriers.", "The moments are held in their order, which a real crystal may have lost at 300 K. Another order, even of nearly the same energy, can halve or double a heavy mass.", "The calculated cell is nearly 3 copies of a smaller one. That folds the bands, so the next band can be the same one, brought from another wavevector.", "These masses can depend strongly on the U, and with the same U two codes differed by a quarter in one of our tests. Real carriers in such a crystal may hop as small polarons, which are left out.", "The remaining notes are on the crystal's structure and ground state.", "In our tests on oxides, the gap in r²SCAN with a U missed measured ones by 0.5 eV on average, and was about as often too wide as too narrow.", "r²SCAN+U can choose the wrong magnetic order, or give one to a crystal that really has none."], "caution": "Some of these results are doubtful; see the notes after them.", "structure": {"cell": {"a": 8.601, "b": 6.198, "c": 6.994, "beta": 113.18}, "sites": [["Mn", "2a", 0, 0, 0], ["Mn", "2a", 0.0037, 0, 0.4826], ["Mn", "2a", 0.3293, 0, 0.8286], ["Mn", "2a", 0.3345, 0, 0.3191], ["Mn", "2a", 0.6525, 0, 0.6627], ["Mn", "2a", 0.6666, 0, 0.1607], ["O", "2a", 0.1064, 0, 0.2809], ["O", "2a", 0.23, 0, 0.0267], ["O", "2a", 0.4297, 0, 0.6209], ["O", "2a", 0.5665, 0, 0.3666], ["O", "2a", 0.7645, 0, 0.9571], ["O", "4b", -0.0026, 0.3052, 0.9918], ["O", "4b", 0.1652, 0.1963, 0.6635], ["O", "4b", 0.3307, 0.3049, 0.3221], ["F", "2a", 0.8866, 0, 0.6941]], "relaxed_in": "r²SCAN+U (U = 1.7 eV on Mn)", "starting_structure": "a calculated one from the Materials Project"}, "values": {"electron_mass_mₑ": 0.74, "electron_masses_by_direction_mₑ": {"along b": 0.38, "at 16° from c": 0.93, "at 16° from the normal to the bc plane": 3.4}, "electron_density_of_states_mass_mₑ": 0.92, "effective_density_of_conduction_states_at_300_K_per_cm3": 2.2e+19, "distance_to_the_next_conduction_band_of_its_spin_eV": 0.41, "distance_to_the_conduction_bottom_of_the_other_spin_eV": 0.14, "hole_mass_mₑ": 1.3, "hole_masses_by_direction_mₑ": {"at 6° from c": 0.66, "at 6° from the normal to the bc plane": 1.8, "along b": 3.2}, "hole_density_of_states_mass_mₑ": 1.5, "effective_density_of_valence_states_at_300_K_per_cm3": 4.4e+19, "distance_to_the_next_valence_band_of_its_spin_eV": 0.96, "distance_to_the_valence_top_of_the_other_spin_eV": 0.79}, "ground_state": {"method": "r²SCAN+U", "program": "dft", "energy_above_hull_meV_per_atom": 30, "magnetic_order": "ferrimagnetic", "kind_of_order_is_decided_in_this_method": false}, "notes_on_the_results": {"notes": ["The gap of these bands, 0.19 eV, is well under HSE06's, 1.07, but HSE06 can overstate the gaps of such compounds, so either may be the nearer.", "The real crystal may be a metal, without these band edges.", "The remaining notes are on the crystal's structure and ground state.", "Another structure of this formula, one from the Materials Project in space group Amm2, lies 5 meV per atom below the crystal.", "The magnetic order is undecided, since the runs disagree on how the lowest states rank.", "Against the structure on which the magnetic orders were first compared, the lowest one's relaxation shifts atoms by up to 0.08 Å."]}, "run_times": {"this_property": ["r²SCAN+U single point with band energies, 6 runs (18 atoms, 288 k-points, spin-polarised): from 27 s (bands at 2 k-points) to 82 s (bands at 320 k-points) on 16 vCPUs, summing to 5.5 min.", "BoltzTraP2, band interpolation and Boltzmann transport (18 atoms, 4 bands, 605 irreducible k-points): 9 s on 4 vCPUs (AMD EPYC).", "Together these used 89 vCPU-minutes."]}}